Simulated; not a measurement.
{"title": "A matched pair for the selective deposition of TiO₂: TiCl₄, with no inhibitor, on oxidised Cu and on TiO₂", "precursor": "TiCl₄ [titanium tetrachloride]", "series": ["Selective deposition: TiCl₄ [titanium tetrachloride], with no inhibitor, on two surfaces. The first is each member in turn, and the second is amorphous TiO₂ with 4.1 OH per nm²"], "method": "Plane-wave PAW DFT, on periodic slabs. Learned potentials quenched any glass and proposed the poses and paths, and r²SCAN+rVV10 refined the lowest, so it gives the structures, bond lengths and charges. The other functionals' energies are single points on those structures, with hybrids only where the slab has a gap. A lower pose or path may exist, and only a few sorts of first reaction were searched.", "known_errors": "Such calculations failed our test of whether they predict a measured selectivity. A kinetic rule, which we fixed beforehand, turned their energies into a call of growth on one surface, on the other, or with no selectivity. It was right for 22 of 50 published cases (44%), where always saying “no selectivity” is right for 25. Of the 25 selective cases it got 6 and had 3 backwards, and it called 9 of the other 25 selective. Where all the functionals agreed it was right for 19 of 38. On 24 further cases it got 11, as does that same guess. This tests the slabs, the energies and that rule together, and says nothing of any one energy's accuracy. The simpler comparisons of rates that are given here weren't tested themselves, and neither they nor the methods' agreement should be read as a forecast of whether or where a film grows. Each surface is one small, ideal patch, which is taken to stay as it is. A rate is that of the most reactive site that was found, however scarce, so a face with few such sites can seem as reactive as one with many. Steps, grain boundaries, dirt, later reactions, the precursor's decomposition in the gas and the growth of nuclei are left out, so a ratio of first steps' rates isn't a film's selectivity. This method's transition states missed our check against measurements: r²SCAN+rVV10 put 18 of 19, mostly of small molecules on silicon and metals, lower against the gas than experiments do, and was off by 0.38 eV on average (76% of their mean size, or 3.7 decades in a rate at 250 °C), and rev-vdW-DF2 by 0.30 eV (59%). A second check judged r²SCAN+rVV10's mean errors by pass marks that we fixed beforehand. Its measurements are mostly of small molecules, and its desorptions mostly of weakly bound ones, near 200 K. The 55 free-energy barriers to desorption from metals were 22% off, mostly too high, which passes, but is no better than guessing one value for all (rev-vdW-DF2 was 30% off, mostly too low, and misses). Without Au and Ag r²SCAN+rVV10's error is 32%, which would miss. The 31 on bare oxides and graphite were 18% off, which passes (rev-vdW-DF2 was 29% off, and misses). The 20 prefactors of desorption were 1.5 decades off, mostly too high, which only just passes, but is no better than guessing one value for all. The 16 free-energy barriers to a first reaction on metals were 26% off, mostly too low, which misses (rev-vdW-DF2 was 26% off, mostly too low, and misses). The 14 free-energy barriers to a layer's decomposition on metals were 51% off, mostly too high, which misses, and is no better than guessing one value for all (rev-vdW-DF2 was 50% off, and misses). The worst was four times too high, in a perfect layer that left its fragments no free site, and 3 more layers gave no value. The 10 chances that a precursor reacts at a collision were 4.2 decades off, too high in 8, which misses, and is no better than guessing one value for all (rev-vdW-DF2 was 4.0 decades off, too high in 8, and misses). About half of those references are our estimates from the dose that saturates a face, whereas the calculation is for its best site. The 12 chances that H₂ or CH₄ reacts at a collision with a metal were 1.6 decades off, too high in 12, which passes (rev-vdW-DF2 was 1.0 decades off, too high in 10, and passes). The 43 full layers' densities were 27% off, which misses. On metals the outcome was right for 42 of 43 molecules that react on heating, and 18 of 27 that leave whole, which misses. Another 5 of its slowest cases hadn't ended. No rate was checked for a precursor of Mo, Ru or Hf, on a native oxide, or for any precursor on a layer.", "definitions": "Energies are electronic ones, in eV, with no zero-point term. A binding energy, a top and a reaction energy count from the surface and the molecule apart, and are negative where they lie lower. A reaction's top is its highest saddle, or what stands in for one, and its products may lie higher still. Its barrier is that top above the whole molecule's bound state, as it's given. No barrier was searched between that state and the gas or a path's start, so the desorption barrier is taken as the binding's size. A reaction's values are those of the site where its path was followed, and its product may lie lower at another. A table of the fastest reaction's rates takes each method's own fastest at each temperature. A star marks what is bound to the surface, and ·H a molecule or ligand that has taken up a hydrogen.", "rates": {"about": "Rates are by transition-state theory, from each named method's energies on r²SCAN+rVV10's structures, with a value for each temperature. The spread is the range of the methods' logarithms. rev-vdW-DF2 and optB88-vdW are close kin, so their agreement shows little. Gases are ideal, with their translation, rigid rotation, symmetry number and spin. Calculated vibrations are r²SCAN+rVV10's harmonic ones, of the whole molecule and of the surface's light atoms that it engages. A small imaginary one counts as real, and any under 50 cm⁻¹ is raised to that. Estimated vibrations come from a rule of ours, which turns a gas's rigid motions into soft vibrations and is fitted to calculated ones, so their prefactors are only typical ones. On 919 calculated states, most of them outside that fit, it misses the free energy's thermal part by 12% on average (about 13-fold in a rate at 280 °C), and by far more with bulky ligands, so it's shifted to match a like calculated state where there is one. Every site is taken to cover 0.2 nm², to match the calculated one, to ignore its neighbours and to trap each molecule that strikes it while it's empty. Desorption follows from that by detailed balance. “At once” marks a constant over kT/h, about 10¹³ s⁻¹, where this theory fails and no spread is given. A reaction's rate is how fast an unreacted site is converted for good, if that were its only reaction. A product can fall back until its by-product leaves, or until a further step uses it up, which is assumed to take a second. Only the time that a site spends unreacted is counted, so a rate can exceed that step's. The rate includes the wait for a molecule, so it can't exceed the collisions, and methods that all reach that limit may still differ on the barrier. Tunnelling, other conformers and a weakly bound molecule's free gliding are left out, so the spread isn't the whole error. These are single steps on an ideal face, and not rates of growth.", "celsius": [150, 250, 350], "pressures_Pa": {"precursor": 10}}, "surfaces": {"oxidised Cu": {"is": "Cu₂O(100) with 5.6 bridging OH per nm² (a model of copper's native oxide)", "note": "A real native oxide is disordered, can have Cu(II) at its top, and has the metal beneath it. This slab has none of those, and no Cu that lacks a bond.", "slab's_band_edges_from_the_vacuum_eV": {"r²SCAN+rVV10": {"highest_filled": -4.15, "lowest_empty": -3.0}, "HSE06-D3(BJ)": {"highest_filled": -4.9, "lowest_empty": -2.5}}}, "TiO₂": {"is": "amorphous TiO₂ with 4.1 OH per nm²", "note": "This is one patch of 1.5 nm² of one glass, whose sites differ from each other and from other patches'. It has a hollow about 5 Å deep. In r²SCAN+rVV10 its three water molecules gain 1.35, 1.05 and 0.44 eV in turn, so the last is too weakly bound to stay even in moist air, and the second would probably desorb in a hot, dry reactor.", "slab's_band_edges_from_the_vacuum_eV": {"r²SCAN+rVV10": {"highest_filled": -7.82, "lowest_empty": -4.6}, "HSE06-D3(BJ)": {"highest_filled": -8.55, "lowest_empty": -4.15}}}}, "precursor_on_the_clean_surfaces": {"oxidised Cu": {"cell": "1.43 nm², 120 atoms before the gas, 1×1 k-points and 540 eV", "doubts": ["Some of these results are doubtful; see the notes after them."], "whole_molecule": {"held_by": "1 bond between its Ti and the face's O, 1 bond between its Cl and the face's Cu and 1 hydrogen bond between its Cl and the face's H", "shortest_distances_Å": {"its Ti to the face's O": 1.85, "its Cl to the face's Cu": 2.24, "its Cl to the face's H": 2.26}, "its_most_stretched_bond": "Ti–Cl, by 13%", "bader_charge_of_the_bound_molecule_e": -0.25, "binding_energy_eV": {"r²SCAN+rVV10": -1.32, "rev-vdW-DF2": -0.93, "optB88-vdW": -1.09, "HSE06-D3(BJ)": -1.24, "spread": "0.39 eV (30%)"}, "vibrations": "calculated", "desorption": {"log10_prefactor_per_second_at_250_C": 16.6, "log10_rate_constant_per_second": {"r²SCAN+rVV10": [1.8, 4.7, 6.6], "rev-vdW-DF2": [6.5, 8.4, 9.7], "optB88-vdW": [4.6, 6.9, 8.5], "HSE06-D3(BJ)": [2.9, 5.5, 7.3], "spread": [4.7, 3.7, 3.1]}}}, "fastest_reaction_by_r²SCAN+rVV10_at_250_C": {"equation": "O–H* + TiCl₄ → O–TiCl₃* + HCl", "sort": "exchange of its Cl with the face's O–H", "lengths_at_its_top_Å": {"O–H, parting": 1.08, "H–Cl, forming": 1.72, "Ti–O, forming": 1.89}, "barrier_eV": {"r²SCAN+rVV10": 0.57, "rev-vdW-DF2": 0.52, "optB88-vdW": 0.5, "HSE06-D3(BJ)": 0.52, "spread": "0.07 eV (12%)"}, "top_eV": {"r²SCAN+rVV10": -0.75, "rev-vdW-DF2": -0.41, "optB88-vdW": -0.58, "HSE06-D3(BJ)": -0.72, "spread": "0.34 eV (45%)"}, "reaction_energy_with_the_by_product_in_the_gas_eV": {"r²SCAN+rVV10": -0.84, "rev-vdW-DF2": -0.69, "optB88-vdW": -0.83, "HSE06-D3(BJ)": -1.07, "spread": "0.38 eV (45%)"}, "desorption_barrier_of_the_by_product_eV": {"r²SCAN+rVV10": 0.68, "rev-vdW-DF2": 0.51, "optB88-vdW": 0.54, "HSE06-D3(BJ)": 0.63, "spread": "0.17 eV (25%)"}, "vibrations": "calculated and estimated", "log10_prefactor_per_second_at_250_C": 12.3, "notes_on_the_results": {"doubts": ["Bonds other than its own changed too, and the energies include that."]}}, "log10_rate_of_the_fastest_reaction_per_site_per_second": {"r²SCAN+rVV10": [4.3, 4.2, 4.2], "rev-vdW-DF2": [4.2, 3.6, 3.1], "optB88-vdW": [4.3, 4.2, 4.0], "HSE06-D3(BJ)": [4.3, 4.2, 4.2], "spread": [0.1, 0.6, 1.1]}, "other_reactions": [{"equation": "TiCl₄ → TiCl₃* + Cl*, with one of the face's OH pulled off it and onto the Ti, so that the unit has no bond to the face", "doubts": ["Some of these results are doubtful; see the notes after them."], "r²SCAN+rVV10": {"top_eV": -1.27, "reaction_energy_eV": -1.66}, "notes_on_the_results": {"doubts": ["At 250 °C its product mostly falls back.", "Its product is a neutral TiHOCl₃ with no bond to the face, which could desorb. That wasn't calculated, so its rate isn't that of anything's staying, and leaves out any escape before that product falls back."]}}], "notes_on_the_results": {"doubts": ["The face has rearranged under the bound molecule, in that 1 of its Cu–O bonds parted. The binding includes that, and no barrier to it was searched for."]}}, "TiO₂": {"cell": "1.46 nm², 117 atoms before the gas, 1×1 k-points and 540 eV", "doubts": ["Some of these results are doubtful; see the notes after them."], "whole_molecule": {"held_by": "2 bonds between its Ti and the face's O and 1 bond between its Cl and the face's Ti", "shortest_distances_Å": {"its Ti to the face's O": 2.02, "its Cl to the face's Ti": 2.48}, "its_most_stretched_bond": "Ti–Cl, by 22%", "bader_charge_of_the_bound_molecule_e": -0.09, "binding_energy_eV": {"r²SCAN+rVV10": -1.56, "rev-vdW-DF2": -1.23, "optB88-vdW": -1.43, "HSE06-D3(BJ)": -1.8, "ωB97M-V": -1.59, "spread": "0.57 eV (37%)"}, "vibrations": "calculated", "desorption": {"log10_prefactor_per_second_at_250_C": 17.6, "log10_rate_constant_per_second": {"r²SCAN+rVV10": [0.4, 3.7, 6.0], "rev-vdW-DF2": [4.4, 7.0, 8.7], "optB88-vdW": [2.0, 5.0, 7.0], "HSE06-D3(BJ)": [-2.4, 1.4, 4.0], "ωB97M-V": [0.1, 3.5, 5.7], "spread": [6.8, 5.6, 4.7]}}}, "fastest_reaction_by_r²SCAN+rVV10_at_250_C": {"equation": "O–H* + TiCl₄ → O–TiCl₃* + HCl", "doubts": ["Some of these results are doubtful; see the notes after them."], "sort": "exchange of its Cl with the face's O–H", "lengths_at_its_top_Å": {"O–H, parting": 1.33, "H–Cl, forming": 1.46, "Ti–O, forming": 1.98}, "barrier_eV": {"r²SCAN+rVV10": 0.48, "rev-vdW-DF2": 0.42, "optB88-vdW": 0.43, "HSE06-D3(BJ)": 0.5, "ωB97M-V": 0.6, "spread": "0.18 eV (38%)"}, "top_eV": {"r²SCAN+rVV10": -1.08, "rev-vdW-DF2": -0.8, "optB88-vdW": -1.0, "HSE06-D3(BJ)": -1.3, "ωB97M-V": -0.98, "spread": "0.50 eV (46%)"}, "reaction_energy_with_the_by_product_in_the_gas_eV": {"r²SCAN+rVV10": -0.79, "rev-vdW-DF2": -0.64, "optB88-vdW": -0.76, "HSE06-D3(BJ)": -1.06, "ωB97M-V": -0.86, "spread": "0.42 eV (53%)"}, "desorption_barrier_of_the_by_product_eV": {"r²SCAN+rVV10": 0.48, "rev-vdW-DF2": 0.38, "optB88-vdW": 0.49, "HSE06-D3(BJ)": 0.46, "ωB97M-V": 0.47, "spread": "0.11 eV (23%)"}, "vibrations": "calculated", "log10_prefactor_per_second_at_250_C": 13.1, "notes_on_the_results": {"doubts": ["One of its bonds parts where no saddle was located, so its saddle is that of another stage."]}}, "log10_rate_of_the_fastest_reaction_per_site_per_second": {"r²SCAN+rVV10": [4.3, 4.2, 4.2], "rev-vdW-DF2": [4.3, 4.2, 4.2], "optB88-vdW": [4.3, 4.2, 4.2], "HSE06-D3(BJ)": [4.3, 4.2, 4.2], "ωB97M-V": [4.3, 4.2, 4.2], "spread": [0.0, 0.0, 0.0]}, "other_reactions": [{"equation": "TiCl₄ → TiCl₃* + Cl*", "r²SCAN+rVV10": {"top_eV": -1.08, "reaction_energy_eV": -1.22}, "notes_on_the_results": {"doubts": ["At 250 °C its product mostly falls back."]}}], "notes_on_the_results": {"doubts": ["The bound molecule has a bond far longer than in the gas (Ti–Cl, by 22%), so it's only loosely called whole."]}}}, "comparison": {"about": "These are calculated steps on ideal slabs, and no forecast of whether or where a film grows, even where the methods agree. A rule that we built on such steps called 22 of 50 published cases of selective deposition rightly (44%), where always saying “no selectivity” gets 25. What follows comes from the same states as the rates above. The precursor's uptake is how often an empty site gains it for at least a second. Where the bound molecule stays that long, every collision is assumed to count, less any that a calculated saddle before that state turns back. Otherwise it's the collisions times the chance of its likeliest reaction that leaves its central atom there. It has a range where a product can fall back or carry that atom off, or where the whole molecule, if it ignored its neighbours, would fill most sites but leaves within a second, as the further step that uses that state up takes a second or no time. Where r²SCAN+rVV10 has a by-product leave within that second, its calculated exit is the further step, and gives no range.", "log10_of_the_precursor's_uptake_on_oxidised Cu_over_that_on_TiO₂": {"r²SCAN+rVV10": [0.0, 0.0, 0.0], "rev-vdW-DF2": [-0.1, -0.6, "-1.1 to 0.0"], "optB88-vdW": [0.0, 0.0, -0.2], "HSE06-D3(BJ)": [0.0, 0.0, 0.0], "spread": [0.1, 0.6, 1.1]}, "at_250_C": "By r²SCAN+rVV10, on oxidised Cu the precursor is taken up by reacting (O–H* + TiCl₄ → O–TiCl₃* + HCl), at about 10^4 s⁻¹. On TiO₂ the precursor is taken up by reacting (O–H* + TiCl₄ → O–TiCl₃* + HCl), at about 10^4 s⁻¹. On TiO₂ part of that reaction's way has no calculated top, so the rate may be too high. Its calculated uptake is within tenfold on the two by all 4 methods. It's over 1 s⁻¹ on both by all 4 methods."}, "run_times": {"about": "Measured hours of all the calculations that this pair draws on, most of which other records share. A card is a GPU.", "programs": ["dft", "dft", "PET-MAD-S 1.6.0", "simple-dftd3 1.7"], "r²SCAN+rVV10": {"core_hours": 160.52}, "rev-vdW-DF2": {"core_hours": 8.98}, "optB88-vdW": {"core_hours": 6.48}, "HSE06-D3(BJ)": {"core_hours": 44.61, "card_hours": 0.06}, "ωB97M-V": {"core_hours": 105.68, "card_hours": 0.06}, "searches, and other runs": {"core_hours": 142.56, "card_hours": 0.09}}}